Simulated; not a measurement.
{"formula": "K2TlUBr6", "space_group": "C2/m", "property": "magnetic ordering temperature, exchange couplings and magnons", "method": {"name": "r²SCAN+U (U = 1 eV on uranium) fit to collinear orders' energies, with a classical Monte Carlo", "program": "The DFT code and UppASD 6.0.2", "known_error": "Our tests had too few crystals with such spins to give its error."}, "notes": ["These values belong to the calculated collinear order, which may well not be the real one, and another order would have others.", "The couplings are from the energies of collinear orders, with the relaxed crystal held. 14 runs were made, in cells of up to 40 atoms. The k-meshes have 8 to 18 points.", "The Curie–Weiss temperature is much rougher than an ordering temperature, and can have the wrong sign where couplings compete.", "With the same couplings, quantum spins S would have mean-field and Curie–Weiss temperatures (S + 1)/S times as large as these classical ones.", "With a U the couplings and magnons may still be too strong. Classical spins order too low, which can hide that in the temperature.", "The remaining notes are on the crystal's structure and ground state.", "The ground state's moments on uranium are the spins alone, without the orbital moments that spin–orbit coupling brings. The real moments on uranium, and their order, may be quite different, or they may vanish.", "In our tests on UO₂, CeO₂ and CeF₃, the gap in r²SCAN+U was about 1 to 3 eV too narrow (against the measured gaps in Chen and Kaltsoyannis, J. Phys. Chem. C 126, 11426, 2022; Lukens et al., Chemical Science, 2023; and Itoh et al., Journal of Luminescence, 2009).", "With spin–orbit coupling a gap in r²SCAN+U is usually too narrow, so it needn't be nearer the real one than the gap without.", "r²SCAN+U can choose the wrong magnetic order, or give one to a crystal that really has none."], "caution": "Some of these results are doubtful; see the notes after them.", "structure": {"cell": {"a": 14.029, "b": 8.33, "c": 8.294, "beta": 124.01}, "sites": [["K", "4i", 0.2486, 0, 0.7117], ["Tl", "2a", 0, 0, 0], ["U", "2d", 0, 0.5, 0.5], ["Br", "4i", 0.2733, 0, 0.1311], ["Br", "8j", 0.0794, 0.2567, 0.3475]], "relaxed_in": "r²SCAN+U (U = 1 eV on uranium)", "starting_structure": "a calculated one from the Alexandria database"}, "values": {"curie_temperature_K": null}, "ground_state": {"method": "r²SCAN+U", "program": "dft", "energy_above_hull_meV_per_atom": 56, "magnetic_order": "ferromagnetic", "kind_of_order_is_decided_in_this_method": false}, "notes_on_the_results": {"notes": ["The fit is too poor for any of the figures below to be given as a value. Such a misfit comes from couplings of more than two spins, from orbitals that are filled differently in different orders, or from longer couplings than could be fitted.", "They are fitted to E = −Σ J e·e over pairs of unit vectors, so a positive J favours parallel spins. There are 4 couplings, out to 8.4 Å, which take in those of longer bonds. Of the couplings, 3 are too small to tell from none, and taken as none. The fit misses the energies by 0.02 meV per spin, where those energies span 0.10 meV per spin. The spins are U 3.0 μB, by the orders' net moments. Spin–orbit coupling is left out, and the functional describes the f moments of U badly, so what follows may be far from the truth.", "The chief couplings in meV, each with the first atom's number of such neighbours: U–U +0.02 (4 at 8.38 Å).", "All of one atom's couplings add up to: U +0.06 meV.", "In the model this order is stable against every small turn, so no spiral, canting or other order lies lower.", "In a classical Monte Carlo (UppASD) it orders at 0.10 K, against 0.24 K in mean field. In one direction its order has next to no stiffness, since its layers or chains are hardly coupled or since couplings cancel, and a lone layer or chain of such spins never quite orders. So the Monte Carlo's figure is only an estimate: the temperature at which the order spreads across the finite sample that was simulated, or across one of its layers. Whether and where the real crystal orders would depend on its anisotropy and on quantum fluctuations, which are left out. The Curie–Weiss temperature is +0.24 K for these classical spins.", "Magnons, by UppASD's linear spin-wave theory without anisotropy: their band is 0.08 meV wide, and the long waves depend too much on distant couplings to be settled.", "The remaining notes are on the crystal's structure and ground state.", "The magnetic order is undecided, since the lowest states are too close to rank with confidence. The spins lie 8.2 Å or more apart and hardly couple, so they would be paramagnetic at all but the lowest temperatures.", "The gap depends on the order: in r²SCAN+U and on the same k-points, another state, with opposed spins and no net moment, has a gap that is 0.06 eV wider."]}, "run_times": {"this_property": ["r²SCAN+U single point, 12 runs (spin-polarised): from 10 s (20 atoms, 12 k-points) to 3.8 min (40 atoms, 8 k-points) on 16 vCPUs, summing to 13 min.", "r²SCAN+U single point, 2 runs (20 atoms, 12 k-points, spin-polarised): 65 s to 1.9 min each on 4 vCPUs (Intel Xeon).", "UppASD, classical Heisenberg Monte Carlo temperature scan with the model's ground state and spin waves (1 spin and 2 couplings per cell, supercells of some thousands of spins): 42 s on 16 vCPUs (AMD EPYC).", "Together these used 3.8 vCPU-hours."]}}